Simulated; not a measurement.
{"what": "The passage of one Ga atom through monolayer GaS with one S vacancy in the upper face.", "series": ["Metals through monolayer GaS with one S vacancy in the upper face (the metal changes)", "Ga through openings in monolayer GaS (the opening changes)", "Ga through sheets with one chalcogen vacancy in the upper face (the sheet changes)"], "method": "Plane-wave PAW DFT in our DFT code, with a smooth cutoff about 360 eV, Gaussian smearing of 0.01 eV, a dipole correction and a search for lower electronic states at each minimum and top. Structures, and every value that names no other method, are from r²SCAN+rVV10 on Γ alone, at its own lattice constant. The values of HSE06+rVV10, rev-vdW-DF2, RPBE are single points at those structures, and not their own minima or saddles. HSE06's rVV10 has our DFT code's own fitted damping. RPBE has no dispersion. Each value under energies includes the change that r²SCAN+rVV10 gave on a Γ-centred 3×3 k-mesh. The periodic cell is neutral, with one guest, and the sheet free-standing, with no substrate, metal film or field. Energies are static, with no zero-point or thermal terms, and with collinear spin and no spin–orbit coupling.", "search": "The learned potential PET-MAD-S 1.6 proposed the structures: it dropped the atom on up to ten spots of each face (or of one, where they're alike) and put it at 16 random places in the sheet, all within 2.7 Å of the defect's middle, and relaxed 6 ways through, of which 3 had their minima relaxed in DFT. The minima and tops given here were then relaxed in r²SCAN+rVV10, with every atom free and the cell fixed, the tops by a climbing elastic band. The atom was also dropped into the widest channel in r²SCAN+rVV10 itself. The path is the lowest over all those hops, which may be joined through copies by symmetry. Hops that looked far lower than the highest weren't climbed. No path was tried on which the atom stays behind in place of one of the sheet's, so a lower route may exist. The landings and the path were chosen on the coarser k-mesh. In choosing the deepest minimum, one more within 0.15 eV of the lowest was also compared on the finer one.", "lab_check": "The barriers are unchecked, as we found no measured one for a metal's passage through a known opening. Against related measurements, mostly on supported sheets or bulk crystals, r²SCAN+rVV10 missed two of our marks. Taking a top under the free atom's energy plus 0.3 eV as passable, it gave 4 of 5 reported outcomes (3 of them inferred with DFT's help), but not the only one that was blocked, Au at bilayer silica. For K on graphene it gave a binding 46% (0.46 eV) stronger, and a height just over 7% lower, than those on graphite, against marks of 25% and 7%. It met our marks on 6 bond lengths in graphene's holes (1.2% off on average; 4 are EXAFS fits of N-doped carbon powders) and on adatoms' sites and magnetism (5 of 6 right, but not Co's site).", "known_errors": "The search can miss a lower path or minimum. A second one, with other random starts and twice the effort, moved 5 of 58 random cases' barriers by over 0.1 eV: one down by 0.4 eV (53%), and four up by 8 to 14%. Another learned potential led DFT to a barrier over 0.1 eV lower in 2 of 27 (by 4 to 5%), and to such a deeper minimum in 1 of 28 (by 7% of its binding). Cells about twice as large moved 10 barriers by 0.05 eV on average (1.5% of their mean, but 45% of the smallest), and their binding energies by up to 7%, though the cases that depend most on the k-mesh weren't among them. In 4 cases VASP, on the same structures, differed by up to 0.02 eV in the barrier (at most 8%) and up to 0.13 eV in the binding energy (29% of that one).", "definitions": "A minimum counts if the guest has pulled none of the sheet's atoms from its place and lies within 3.5 Å of the defect's axis, or else only where no other was found. A landing is the lowest such one that an atom dropped from that side relaxed into, which can lie within the sheet, or at which the proposed paths stopped at over 2.8 Å from the middle on that side, if the way from there has the same top. A barrier is the path's top over that landing, so it leaves out the energy to get away again afterwards. The binding energy is the free atom's and the empty sheet's, less that of the deepest minimum that counts, which needn't lie on the path. A height is over the sheet's middle plane, as that lies about the atom. The solid metal is α-Ga. An atom is out of its place if it has lost over half of its bonds or, except at a landing, if the guest has taken its site. Such exchanges weren't searched for, and can lie much deeper.", "doubts": ["Some of these results are doubtful; see the notes after them."], "empty_sheet": {"cell": "Ga32S31", "unstrained_lattice_constant_A": 3.577, "faces_are_alike": false, "widest_straight_channel_radius_to_the_nuclei_A": 1.96, "cell_moment_muB": {"r²SCAN+rVV10": 0.0, "HSE06+rVV10": 0.0, "rev-vdW-DF2": 0.0, "RPBE": 0.0}, "highest_filled_and_lowest_empty_level_from_the_upper_vacuum_eV": {"r²SCAN+rVV10": [-6.12, -4.05], "HSE06+rVV10": [-6.36, -3.89]}, "about": "This is the lowest form that was found from starts near the plain cut. One whose atoms have hopped to other sites could be lower.", "largest_move_as_the_opening_relaxed_A": 0.27}, "free_atom_moment_muB": {"r²SCAN+rVV10": 1.0, "HSE06+rVV10": 1.0, "rev-vdW-DF2": 1.0, "RPBE": 1.0}, "energies": {"barrier_from_above_eV": {"HSE06+rVV10": 2.53, "rev-vdW-DF2": 2.4, "RPBE": 2.45}, "barrier_from_below_eV": {"HSE06+rVV10": 2.29, "rev-vdW-DF2": 2.29, "RPBE": 2.37}, "binding_energy_eV": {"r²SCAN+rVV10": 2.13, "HSE06+rVV10": 2.02, "rev-vdW-DF2": 1.45, "RPBE": 0.77}, "top_over_the_free_atom_eV": {"HSE06+rVV10": 0.65, "rev-vdW-DF2": 0.64, "RPBE": 1.21}, "top_over_the_deepest_minimum_eV": {"HSE06+rVV10": 2.67, "rev-vdW-DF2": 2.09, "RPBE": 1.98}, "deepest_minimum_over_the_solid_metal_eV": {"r²SCAN+rVV10": 0.9}, "deepest_minimum_over_an_adatom_on_the_perfect_sheet_eV": {"r²SCAN+rVV10": -1.36, "HSE06+rVV10": -1.21, "rev-vdW-DF2": -0.52, "RPBE": -0.31}, "top_over_an_adatom_on_the_perfect_sheet_eV": {"HSE06+rVV10": 1.47, "rev-vdW-DF2": 1.57, "RPBE": 1.67}}, "rates": {"about": "log₁₀ of the passages a second of an atom at the upper landing, by Arrhenius's law with an assumed, and not calculated, attempt frequency of 10¹³ per second. It leaves out getting away on the far side, and the atom's leaving by easier ways.", "at_100_C": {"r²SCAN+rVV10": -20.4, "HSE06+rVV10": -21.2, "rev-vdW-DF2": -19.4, "RPBE": -20.1, "spread_in_decades": 1.8}, "at_400_C": {"r²SCAN+rVV10": -5.5, "HSE06+rVV10": -5.9, "rev-vdW-DF2": -5.0, "RPBE": -5.3, "spread_in_decades": 1.0}}, "landing_from_above": {"height_A": 3.53, "nearest_neighbours_A": {"Ga": [2.82, 3.02, 3.05]}, "guest_hirshfeld_moment_muB": 0.24, "guest_bader_charge_e": 0.32, "largest_move_of_a_sheet_atom_A": 0.22, "cell_moment_muB": {"r²SCAN+rVV10": 1.0, "HSE06+rVV10": 1.0, "rev-vdW-DF2": 1.0, "RPBE": 1.0}, "highest_filled_and_lowest_empty_level_from_the_upper_vacuum_eV": {"r²SCAN+rVV10": [-5.25, -4.46], "HSE06+rVV10": [-5.4, -4.33]}}, "landing_from_below": {"height_A": -4.2, "nearest_neighbours_A": {"S": [2.72, 2.77, 2.82]}, "guest_hirshfeld_moment_muB": 0.0, "guest_bader_charge_e": 0.68, "largest_move_of_a_sheet_atom_A": 0.42, "cell_moment_muB": {"r²SCAN+rVV10": 1.0, "HSE06+rVV10": 1.0, "rev-vdW-DF2": 1.0, "RPBE": 1.0}, "highest_filled_and_lowest_empty_level_from_the_upper_vacuum_eV": {"r²SCAN+rVV10": [-5.06, -4.45], "HSE06+rVV10": [-5.21, -4.33]}}, "deepest_minimum": {"height_A": 1.65, "nearest_neighbours_A": {"Ga": [2.33, 2.38, 2.41]}, "guest_hirshfeld_moment_muB": 0.26, "guest_bader_charge_e": 0.07, "largest_move_of_a_sheet_atom_A": 0.53, "cell_moment_muB": {"r²SCAN+rVV10": 1.0, "HSE06+rVV10": 1.0, "rev-vdW-DF2": 1.0, "RPBE": 1.0}, "highest_filled_and_lowest_empty_level_from_the_upper_vacuum_eV": {"r²SCAN+rVV10": [-5.46, -4.95], "HSE06+rVV10": [-5.7, -4.86]}}, "top_of_the_path": {"nearest_neighbours_A": {"S": [2.1], "Ga": [2.35]}, "guest_hirshfeld_moment_muB": 0.0, "guest_bader_charge_e": 0.54, "sheet_bonds_opened": ["Ga–S from 2.33 to 2.99 Å", "Ga–S from 2.33 to 4.43 Å"], "largest_move_of_a_sheet_atom_A": 1.37, "cell_moment_muB": {"r²SCAN+rVV10": 1.0, "HSE06+rVV10": 1.0, "rev-vdW-DF2": 1.0, "RPBE": 1.0}, "highest_filled_and_lowest_empty_level_from_the_upper_vacuum_eV": {"r²SCAN+rVV10": [-5.2, -4.61], "HSE06+rVV10": [-5.33, -4.5]}, "energy_of_bending_the_sheet_alone_eV": 4.18}, "path": {"about": "From above to below, in r²SCAN+rVV10, without the finer mesh. Energies count from the landing from above, and the images' include the smearing's entropy.", "steps": [{"minimum_eV": 0.0, "height_A": 3.53, "nearest_neighbours_A": {"Ga": [2.82, 3.02, 3.05]}}, {"hop": "not climbed, as it looked far lower than the highest"}, {"minimum_eV": -0.08, "height_A": 1.65, "nearest_neighbours_A": {"Ga": [2.33, 2.38, 2.41]}}, {"hop": "climbed", "top_eV": 1.95, "images_height_A": [1.65, 0.62, 0.34, -0.25, -0.7, -1.03, -1.27, -1.41, -1.25], "images_eV": [-0.08, 0.03, 0.77, 1.7, 1.95, 1.45, 1.01, 0.52, -0.08], "images_cell_moment_muB": [1.0, 1.0, 1.0, 1.0, 1.0, 1.0, 1.0, 1.0, 1.0]}, {"minimum_eV": -0.08, "height_A": -1.25, "nearest_neighbours_A": {"S": [2.33, 2.33, 2.38], "Ga": [2.44]}}, {"hop": "climbed", "top_eV": 2.38, "images_height_A": [-1.25, -1.13, -1.39, -1.4, -1.93, -1.82, -2.17, -2.44, -2.47], "images_eV": [-0.08, 0.31, 0.14, 0.79, 1.94, 2.31, 2.38, 2.16, 1.89], "images_cell_moment_muB": [1.0, 1.0, 1.0, 1.0, 1.0, 1.0, 1.0, 1.0, 1.0], "its_dips_relaxed": [{"minimum_eV": 0.0, "height_A": -1.22, "nearest_neighbours_A": {"S": [2.33, 2.33, 2.34], "Ga": [2.47]}}]}, {"minimum_eV": 1.89, "height_A": -2.47, "nearest_neighbours_A": {"S": [2.11], "Ga": [2.42, 2.43]}}, {"hop": "climbed", "top_eV": 2.28, "images_height_A": [-2.47, -3.26, -3.42, -3.93, -4.3, -4.33, -4.3, -4.31, -4.2], "images_eV": [1.89, 2.28, 2.22, 1.5, 0.7, 0.25, 0.19, 0.28, 0.24], "images_cell_moment_muB": [1.0, 1.0, 1.0, 1.0, 1.0, 1.0, 1.0, 1.0, 1.0], "its_dips_relaxed": [{"minimum_eV": 0.18, "height_A": -4.29, "nearest_neighbours_A": {"S": [2.75, 2.81, 2.81]}}]}, {"minimum_eV": 0.24, "height_A": -4.2, "nearest_neighbours_A": {"S": [2.72, 2.77, 2.82]}}], "crosses_this_far_from_the_axis_A": 1.0, "higher_paths_tops_eV": [2.41, 2.41]}, "structures": {"about": "Cartesian positions in Å, from r²SCAN+rVV10, of the guest and of 24 of the sheet's atoms about its way.", "cell": [[14.308, 0.0, 0.0], [-7.154, 12.391, 0.0], [0.0, 0.0, 19.0]], "empty": ["Ga -1.56 0.90 1.17", "Ga -1.74 1.00 -1.29", "S 0.00 0.00 -2.47", "S -1.74 2.99 2.26", "S -1.79 3.10 -2.29", "Ga 0.00 -1.80 1.17", "Ga 0.00 -2.01 -1.29", "S 1.72 -3.00 2.26", "S 1.79 -3.10 -2.29", "Ga 1.56 0.90 1.17", "Ga 1.74 1.00 -1.29", "S 3.46 0.01 2.26", "S 3.58 0.00 -2.29", "Ga 0.00 4.12 1.22", "S 1.74 2.99 2.26", "S 1.79 3.10 -2.29", "Ga 3.57 -2.06 1.22", "Ga 3.59 -2.07 -1.22", "S -3.46 0.01 2.26", "S -3.58 0.00 -2.29", "Ga -3.57 -2.06 1.22", "Ga -3.59 -2.07 -1.22", "S -1.72 -3.00 2.26", "S -1.79 -3.10 -2.29"], "landing_from_above": ["Ga -0.02 -0.30 3.46", "Ga -1.42 1.06 1.14", "Ga -1.73 1.03 -1.29", "S 0.00 -0.04 -2.42", "S -1.74 3.11 2.27", "S -1.77 3.12 -2.32", "Ga 0.00 -2.01 1.22", "Ga 0.00 -2.06 -1.25", "S 1.77 -3.14 2.28", "S 1.79 -3.12 -2.30", "Ga 1.42 1.06 1.14", "Ga 1.73 1.03 -1.29", "S 3.32 0.02 2.24", "S 3.57 0.00 -2.28", "Ga 0.00 4.21 1.22", "S 1.74 3.10 2.27", "S 1.77 3.12 -2.32", "Ga 3.53 -2.06 1.22", "Ga 3.56 -2.07 -1.22", "S -3.32 0.02 2.24", "S -3.56 0.00 -2.28", "Ga -3.53 -2.06 1.22", "Ga -3.56 -2.07 -1.22", "S -1.77 -3.14 2.27", "S -1.79 -3.12 -2.30"], "landing_from_below": ["Ga -1.75 -1.10 -4.16", "Ga -1.68 0.74 1.26", "Ga -1.78 1.07 -1.19", "S -0.02 0.04 -2.40", "S -1.75 2.93 2.24", "S -1.80 3.11 -2.33", "Ga 0.00 -1.40 1.29", "Ga 0.05 -1.95 -1.10", "S 1.72 -2.95 2.27", "S 1.76 -3.06 -2.25", "Ga 1.70 0.76 1.18", "Ga 1.86 1.07 -1.28", "S 3.62 -0.01 2.28", "S 3.62 -0.02 -2.37", "Ga 0.00 4.02 1.19", "S 1.76 2.93 2.20", "S 1.80 3.13 -2.37", "Ga 3.58 -2.08 1.24", "Ga 3.60 -2.05 -1.21", "S -3.63 -0.01 2.34", "S -3.58 -0.03 -2.29", "Ga -3.60 -2.09 1.32", "Ga -3.63 -2.07 -1.12", "S -1.73 -2.98 2.28", "S -1.78 -3.04 -2.18"], "deepest_minimum": ["Ga -0.02 -0.06 1.76", "Ga -1.94 1.24 1.24", "Ga -1.86 1.07 -1.20", "S -0.02 -0.05 -2.10", "S -1.83 3.23 2.36", "S -1.78 3.11 -2.32", "Ga 0.03 -2.33 1.24", "Ga 0.00 -2.25 -1.20", "S 1.85 -3.21 2.34", "S 1.82 -3.13 -2.36", "Ga 1.96 1.22 1.23", "Ga 1.82 1.05 -1.21", "S 3.60 0.01 2.33", "S 3.58 -0.01 -2.30", "Ga 0.00 4.16 1.24", "S 1.82 3.20 2.36", "S 1.77 3.10 -2.30", "Ga 3.54 -2.07 1.23", "Ga 3.55 -2.08 -1.22", "S -3.60 0.02 2.32", "S -3.59 -0.01 -2.31", "Ga -3.53 -2.05 1.22", "Ga -3.55 -2.07 -1.22", "S -1.83 -3.19 2.33", "S -1.82 -3.13 -2.36"], "top_of_the_path": ["Ga -0.13 -0.78 -2.28", "Ga -1.16 0.76 1.18", "Ga -1.79 1.17 -1.24", "S 0.22 0.94 -3.44", "S -1.70 2.97 2.18", "S -1.82 3.22 -2.28", "Ga -0.15 -2.05 1.46", "Ga -0.05 -2.67 -0.89", "S 1.75 -3.09 2.41", "S 1.78 -3.22 -2.29", "Ga 1.45 1.08 0.96", "Ga 1.78 1.22 -1.56", "S 3.32 0.07 2.09", "S 3.60 -0.02 -2.36", "Ga -0.01 4.19 1.21", "S 1.76 3.07 2.19", "S 1.86 3.36 -2.37", "Ga 3.47 -2.06 1.21", "Ga 3.52 -2.07 -1.22", "S -3.33 0.00 2.15", "S -3.51 -0.04 -2.27", "Ga -3.55 -2.11 1.28", "Ga -3.55 -2.12 -1.16", "S -1.89 -3.20 2.50", "S -1.86 -3.26 -2.29"]}, "notes_on_the_results": {"doubts": ["The finer k-mesh moved r²SCAN+rVV10's binding energy from 1.82 to 2.13 eV, so it probably depends on the cell's size too."]}, "run_times": ["relaxation with r²SCAN+rVV10 in our DFT code (4 atoms): 8 s on 8 vCPUs (AMD EPYC).", "starting structures, relaxed by the learned potential PET-MAD-S 1.6 (63 atoms): 28 s on 4 vCPUs (AMD EPYC).", "r²SCAN+rVV10 relaxations in our DFT code, with searches for lower electronic states, 38 runs (63 to 64 atoms): 27 to 351 s each on 16 vCPUs (AMD EPYC, AMD EPYC 9755, Intel Xeon).", "a search for resting places and paths, by the learned potential PET-MAD-S 1.6 (64 atoms): 1,738 s on 8 vCPUs (AMD EPYC).", "r²SCAN+rVV10 climbing elastic band in our DFT code, with a search for lower electronic states at its top, 12 runs (64 atoms): 566 to 1,694 s each on 16 vCPUs (AMD EPYC, Intel Xeon).", "single points in our DFT code, with searches for lower electronic states, by r²SCAN+rVV10, rev-vdW-DF2, RPBE, 7 runs (1 to 64 atoms): 187 to 601 s each on 16 vCPUs (AMD EPYC, AMD EPYC 9755, Intel Xeon).", "HSE06+rVV10 single point in our DFT code, started from r²SCAN+rVV10's, with searches for lower electronic states, 4 runs (64 atoms): 17 to 27 s each on one H100.", "single points in our DFT code, with searches for lower electronic states, by r²SCAN+rVV10 (63 atoms): 89 s on 16 vCPUs (AMD EPYC).", "HSE06+rVV10 single point in our DFT code, started from r²SCAN+rVV10's, with searches for lower electronic states, 2 runs (1 to 63 atoms): 15 to 25 s each on one H200.", "r²SCAN+rVV10 relaxation of the solid metal in our DFT code (4 atoms): 23 s on 8 vCPUs (AMD EPYC)."]}